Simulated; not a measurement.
{"formula": "RhIrCuGa", "space_group": "F-43m", "property": "relaxed structure and formation energy", "method": {"name": "r²SCAN", "program": "dft", "known_error": "On alloys and other crystals with few anions or none in our tests, it missed measured formation enthalpies by 0.05 eV per atom and volumes by 1.5% on average. Its competing phases and elements may have used any of our builds. Put on one zero, their energies agreed within 0.13 meV per atom in nine of ten, but about one magnetic run in fifty ended in another state."}, "notes": ["A learned potential took the relaxation's first steps, and DFT finished it. No distortion of lower symmetry was looked for, except any that an order of spins or orbitals brings, so the crystal may be unstable against one.", "The values with spin–orbit coupling rest on a further run, with no atom moved. All the others leave it out.", "The hull is built from a list of measured and predicted phases of these elements, in the same method. Most of those were relaxed by a learned potential and then loosely by DFT, which in a few left the potential's cell as it was.", "In our tests the cohesive energies of 22 transition metals missed by 0.4 eV per atom on average, and a compound carries its elements' errors in proportion.", "The states at the Fermi level are averaged over about 0.1 eV.", "The formation energy is relative to fcc Rh, fcc Ir, fcc Cu and α-Ga.", "Our list of phases has no other structure of this formula, so none was compared."], "values": {"formation_energy_eV_per_atom": -0.291, "energy_above_hull_meV_per_atom": 86, "cohesive_energy_eV_per_atom": 5.12, "band_gap_eV": 0.0, "states_at_fermi_level_per_eV_per_atom": 0.83, "unenhanced_sommerfeld_coefficient_mJ_per_K2_per_mol_of_atoms": 1.95, "density_g_per_cm3": 13.48, "volume_Å3_per_atom": 13.2, "magnetic_order": "none", "formation_energy_with_spin_orbit_eV_per_atom": -0.286, "band_gap_with_spin_orbit_eV": 0.0, "states_at_fermi_level_with_spin_orbit_per_eV_per_atom": 0.79, "dimensions_of_bonding": 3, "is_polar": false, "nearest_neighbours_Å": {"Ir–Cu": 2.58, "Rh–Cu": 2.58, "Rh–Ga": 2.58}, "neighbours": {"Rh": "4 Cu at 2.58 Å, 4 Ga at 2.58 Å and 6 Ir at 2.98 Å", "Ir": "4 Cu at 2.58 Å, 4 Ga at 2.58 Å and 6 Rh at 2.98 Å", "Cu": "4 Ir at 2.58 Å, 4 Rh at 2.58 Å and 6 Ga at 2.98 Å", "Ga": "4 Rh at 2.58 Å, 4 Ir at 2.58 Å and 6 Cu at 2.98 Å"}, "lowest_mixture_of_other_formulas": [{"formula": "Rh6CuGa5", "space_group": "Cmmm", "share_of_atoms": 0.5, "formation_energy_eV_per_atom": -0.674, "structure_is_from": "Alexandria"}, {"formula": "Cu", "share_of_atoms": 0.2}, {"formula": "Ir", "share_of_atoms": 0.2}, {"formula": "Ir6CuGa5", "space_group": "Cmmm", "share_of_atoms": 0.1, "formation_energy_eV_per_atom": -0.396, "structure_is_by_analogy": true}], "energy_above_that_mixture_meV_per_atom": 86}, "structure": {"cell": {"a": 5.955}, "sites": [["Rh", "4a", 0, 0, 0], ["Ir", "4b", 0.5, 0.5, 0.5], ["Cu", "4c", 0.25, 0.25, 0.25], ["Ga", "4d", 0.75, 0.75, 0.75]], "relaxed_in": "r²SCAN", "before_relaxation": {"source": "a calculated one from the Alexandria database", "space_group": "F-43m", "cell": {"a": 6.023}, "sites": [["Rh", "4a", 0, 0, 0], ["Ir", "4b", 0.5, 0.5, 0.5], ["Cu", "4c", 0.25, 0.25, 0.25], ["Ga", "4d", 0.75, 0.75, 0.75]]}}, "notes_on_the_results": {"notes": ["No lower state came from starting with parallel or opposed spins."]}, "run_times": {"relaxation_and_ground_state": ["The learned potential PET-MAD, first guess at the structure, which DFT may not use (4 atoms): 13 s on 4 vCPUs (AMD EPYC).", "r²SCAN single point, 8 runs: from 6 s (4 atoms, 9×9×9 k-mesh, light settings) to 24 s (8 atoms, 432 k-points, spin-polarised, light settings) on 4 vCPUs (Intel Xeon), summing to 1.7 min.", "r²SCAN relaxation, 2 runs (4 atoms, 4 steps): 8 s (9×9×9 k-mesh) and 21 s (16×16×16 k-mesh) on 4 vCPUs (Intel Xeon).", "r²SCAN single point with band energies (4 atoms, 1,024 k-points, bands at 145 k-points): 11 s on 4 vCPUs (Intel Xeon).", "r²SCAN single point with density of states (4 atoms, 14×14×14 k-mesh): 16 s on 4 vCPUs (Intel Xeon).", "r²SCAN+SOC single point with density of states (4 atoms, 14×14×14 k-mesh): 8 s on 16 vCPUs (AMD EPYC).", "Together these used 13 vCPU-minutes."]}}